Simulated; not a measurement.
{"formula": "In2S3", "space_group": "I4_1md", "property": "Seebeck coefficient against doping and temperature", "of": {"carriers": "holes"}, "method": {"name": "Boltzmann equation at a constant relaxation time, on r²SCAN's bands with spin–orbit coupling and without rVV10", "program": "The DFT code and BoltzTraP2 26.3.1", "known_error": "In our only tests with gaps over 1 eV in r²SCAN, on three oxides and TiCoSb, whose gaps reach 2.2 eV, it fell short of all 14 measured coefficients, typically by a third."}, "notes": ["BoltzTraP2 interpolated the bands from 69 k-points that symmetry leaves distinct, and misses further points near the edges by about 1 meV.", "Each mass is that of one parabolic band with as many holes and the same conductivity or Seebeck coefficient.", "The values without an axis are for grains of all orientations side by side.", "While one sign of carrier conducts, the coefficient depends on how the relaxation time changes with energy, and not on its length. The second set of values has scattering in proportion to the density of states, which in doped crystals missed measurements by more, nearly always falling short, and sometimes had the wrong sign.", "The highest power factor is sought among the dopings of 10¹⁷ to 10²¹ per cm³ that give the coefficient the carriers' own sign, and leave the Fermi level within 0.5 eV of the gap.", "Doping only moves the Fermi level in the static crystal's bands, which is crude at 10²¹ per cm³. Phonon drag and polarons are left out, and whether the crystal can be so doped or so heated isn't calculated.", "The remaining notes are on the crystal's structure and ground state.", "The gap in r²SCAN+rVV10 is typically 20 to 30% too narrow, by our tests."], "structure": {"cell": {"a": 7.224, "c": 11.431}, "sites": [["In", "8b", 0, 0.2365, 0], ["S", "4a", 0, 0, 0.621], ["S", "8b", 0, 0.2473, 0.216]], "relaxed_in": "r²SCAN+rVV10", "starting_structure": "a calculated one from the Alexandria database"}, "values": {"net_doping_per_cm3": [1e+18, 1e+19, 1e+20, 1e+21], "seebeck_coefficient_microvolt_per_K": {"300 K": [625, 428, 241, 87], "600 K": [720, 522, 326, 140], "900 K": [766, 568, 370, 177]}, "seebeck_coefficient_with_scattering_by_density_of_states_microvolt_per_K": {"300 K": [519, 325, 156, 29], "600 K": [642, 444, 251, 81], "900 K": [708, 510, 313, 132]}, "seebeck_coefficient_by_axis_microvolt_per_K": {"a": {"300 K": [628, 431, 243, 90], "600 K": [723, 525, 329, 143], "900 K": [768, 570, 372, 179]}, "c": {"300 K": [611, 413, 223, 65], "600 K": [696, 498, 301, 115], "900 K": [741, 543, 345, 152]}}, "conductivity_over_relaxation_time_1e18_per_ohm_m_s": {"300 K": [0.016, 0.16, 1.6, 13], "600 K": [0.012, 0.12, 1.2, 10], "900 K": [0.009, 0.089, 0.88, 7.6]}, "conductivity_over_relaxation_time_by_axis_1e18_per_ohm_m_s": {"a": {"300 K": [0.021, 0.21, 2.1, 18], "600 K": [0.016, 0.16, 1.6, 14], "900 K": [0.012, 0.12, 1.2, 10]}, "c": {"300 K": [0.0063, 0.063, 0.61, 4.1], "600 K": [0.004, 0.04, 0.39, 2.9], "900 K": [0.0026, 0.026, 0.26, 2.1]}}, "fermi_level_below_the_valence_band_top_eV": {"300 K": [-0.11, -0.05, 0.01, 0.12], "600 K": [-0.3, -0.18, -0.06, 0.08], "900 K": [-0.52, -0.34, -0.16, 0.04]}, "conductivity_mass_in_electron_masses": {"300 K": [1.7, 1.7, 1.8, 2.1], "600 K": [2.3, 2.3, 2.4, 2.8], "900 K": [3.1, 3.1, 3.2, 3.7]}, "seebeck_mass_in_electron_masses": {"300 K": [2.8, 2.8, 2.9, 3.1], "600 K": [2.9, 2.9, 2.9, 2.8], "900 K": [2.7, 2.7, 2.7, 2.6]}, "highest_power_factor_over_relaxation_time_1e10_W_per_m_K2_s": {"300 K": 12, "600 K": 21, "900 K": 24}, "doping_at_that_power_factor_per_cm3": {"300 K": 4e+20, "600 K": 6e+20, "900 K": 9e+20}, "seebeck_coefficient_at_that_power_factor_microvolt_per_K": {"300 K": 142, "600 K": 176, "900 K": 189}, "gap_of_these_bands_eV": 2.29}, "ground_state": {"method": "r²SCAN+rVV10", "program": "dft", "energy_above_hull_meV_per_atom": 108, "magnetic_order": "none"}, "notes_on_the_results": {"notes": ["The bands have a gap of 2.29 eV, against a gap of 2.30 eV without spin–orbit coupling.", "Within 0.3 eV of their top, the valence bands have maxima at Γ (one valley) and at Γ (one valley, 0.03 eV lower).", "The remaining notes are on the crystal's structure and ground state.", "The crystal lies 108 meV per atom above another structure of this formula, a measured one (COD 4000813) in space group I4_1/amd."]}, "run_times": {"this_property": ["r²SCAN single point, 2 runs (10 atoms): 7 s (32 k-points) and 9 s (5×5×5 k-mesh) on 4 vCPUs (AMD EPYC).", "r²SCAN single point with band energies, 2 runs (10 atoms, 32 k-points): 7 s (bands at 3 k-points) and 18 s (bands at 42 k-points) on 4 vCPUs (AMD EPYC).", "r²SCAN+SOC single point with band energies, 3 runs (10 atoms, 32 k-points): from 13 s (bands at 18 k-points) to 39 s (bands at 54 k-points) on 16 vCPUs (Intel Xeon), summing to 77 s.", "BoltzTraP2, band interpolation and Boltzmann transport (10 atoms, 20 bands, 69 irreducible k-points): 4 s on 4 vCPUs (AMD EPYC).", "BoltzTraP2, band interpolation and search for valleys (10 atoms, 20 bands, 69 irreducible k-points): 2 s on 4 vCPUs (AMD EPYC).", "Together these used 24 vCPU-minutes."]}}